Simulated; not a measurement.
{"formula": "ZnCoCl4", "space_group": "C222_1", "property": "effective masses", "method": {"name": "r²SCAN+U+rVV10 without spin–orbit coupling or phonons, as the bare bands' conductivity masses, averaged over each edge's carriers at 300 K", "program": "The DFT code and BoltzTraP2 26.3.1"}, "notes": ["A carrier's mass is the harmonic mean over directions.", "The distance to the next band is the least at one k-point, among the states within 0.1 eV of the edge.", "The moments are held in their order, which a real crystal may have lost at 300 K. Another order, even of nearly the same energy, can halve or double a heavy mass.", "These masses can depend strongly on the U, and with the same U two codes differed by a quarter in one of our tests. Real carriers in such a crystal may hop as small polarons, which are left out.", "Coordinates of k are in the reciprocal axes of the conventional cell.", "The remaining notes are on the crystal's structure and ground state.", "In our tests on five chlorides and bromides, the gap in r²SCAN with a U was up to 1.5 eV too narrow.", "r²SCAN+U+rVV10 can choose the wrong magnetic order, or give one to a crystal that really has none."], "caution": "Some of these results are doubtful; see the notes after them.", "values": {"electron_mass_mₑ": 8.5, "electron_masses_by_direction_mₑ": {"along a": 6.5, "along b": 7.6, "along c": 15}, "electron_density_of_states_mass_mₑ": 6.2, "effective_density_of_conduction_states_at_300_K_per_cm3": 3.9e+20, "conduction_bottom_at": "zone-boundary point k = (0, 1, 0.5)", "distance_to_the_next_conduction_band_of_its_spin_eV": 0.04, "hole_mass_mₑ": 6.1, "hole_masses_by_direction_mₑ": {"along a": 4.8, "along b": 5.8, "along c": 9.4}, "hole_density_of_states_mass_mₑ": 7.5, "effective_density_of_valence_states_at_300_K_per_cm3": 5.1e+20, "valence_top_at": "zone-boundary point k = (0, 0, 0.5)", "distance_to_the_next_valence_band_of_its_spin_eV": 0.07}, "structure": {"cell": {"a": 8.522, "b": 8.69, "c": 7.907}, "sites": [["Zn", "4b", 0, 0.1529, 0.25], ["Co", "4a", 0.3504, 0, 0], ["Cl", "8c", -0.0036, 0.2836, 0.4969], ["Cl", "8c", 0.2154, -0.0032, 0.2482]], "relaxed_in": "r²SCAN+U+rVV10 (U = 2.3 eV on Co)", "starting_structure": "a calculated one from the Alexandria database"}, "ground_state": {"method": "r²SCAN+U+rVV10", "program": "dft", "energy_above_hull_meV_per_atom": 50, "magnetic_order": "antiferromagnetic"}, "notes_on_the_results": {"on_the_method": {"known_error": "We have no test on magnets or on bands as narrow as its electrons' and holes', whose masses depend strongly on the functional and the U, and whose real carriers often hop as small polarons."}}, "run_times": {"this_property": ["r²SCAN+U+rVV10 single point with band energies, 5 runs (12 atoms, 144 k-points, spin-polarised): from 16 s (bands at 57 k-points) to 85 s (bands at 320 k-points) on 16 vCPUs, summing to 3.6 min.", "BoltzTraP2, band interpolation and Boltzmann transport (12 atoms, 16 bands, 352 irreducible k-points): 8 s on 4 vCPUs (AMD EPYC).", "Together these used 58 vCPU-minutes."]}}